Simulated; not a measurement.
{"formula": "Fe3Co4", "space_group": "R-3m", "property": "optical response and colour of a metal", "method": {"name": "r²SCAN", "program": "dft", "known_error": "In our tests on 21 metals, its reflectance near 633 nm missed the measured one by 4 percentage points in the median, but by 19 to 28 in copper, TiN and AuAl₂, and in an earlier test by 38 in VN."}, "notes": ["The spectrum is that of independent particles, without local fields or spin–orbit coupling. The free electrons' damping isn't calculated, but taken as 0.1 eV. The transitions between bands are smeared by 0.1 eV, and their lifetimes, which would smooth peaks and dips, are left out.", "A reflectance is a flat surface's at normal incidence, and the colour is that of its mirror reflection in daylight. They and ε are means over polarisations. The film is free-standing and has that mean ε, and the sunlight is AM1.5G. The sphere is far smaller than the wavelength, and a value for a range is a mean over photon energy. The dip is the lowest clear local minimum from 390 to 750 nm, and its place is only rough.", "These are the figures of the magnetic order that is given, and can change much with that order. The plasma energy and colour can be far off if the moments are false.", "The lowest plasmon is taken as the first energy at which ε₁ rises through zero with an ε₂ under 2, or under 5 if that zero is sharp. The strongest peak of energy loss can lie far higher. Over 8 eV ε₁ often grazes zero, so the plasmon can be many eV wide, and another zero could have counted. Its energy hasn't been tested against measurement.", "The remaining notes are on the crystal's structure and ground state.", "r²SCAN puts the magnetic metals Cr, Fe and Co too low in energy beside many of their compounds, so one that has been made can seem unstable, most of all where that element is among its competing phases.", "r²SCAN can give a metal moments that are too large, or that the real one lacks, and can choose the wrong order."], "caution": "The crystal's structure or ground state is in some doubt; see the notes after the results.", "structure": {"cell": {"a": 4, "c": 17.171}, "sites": [["Fe", "3a", 0, 0, 0], ["Fe", "6c", 0, 0, 0.428], ["Co", "6c", 0, 0, 0.1418], ["Co", "6c", 0, 0, 0.2858]], "relaxed_in": "r²SCAN", "starting_structure": "a calculated one from the Alexandria database"}, "values": {"unscreened_plasma_energy_of_free_electrons_eV": 6.99, "least_unscreened_plasma_energy_over_polarisations_eV": 6.83, "polarisation_of_plasmon_and_onset": "none, as they are those of the mean ε", "lowest_plasmon_eV": 8.8, "interband_onset_eV": null, "reflectance_percent": {"450 nm": 50, "550 nm": 50, "633 nm": 49, "650 nm": 49}, "permittivity_at_633_nm": {"ε1": 0.68, "ε2": 15}, "dip_in_reflectance": {"wavelength_nm": 620, "reflectance_percent": 49}, "interband_ε2": {"0.5 eV": 33, "0.75 eV": 28, "1 eV": 20, "1.25 eV": 14, "1.5 eV": 13, "2 eV": 15, "3 eV": 20, "5 eV": 4.7}, "colour_CIELAB": {"L*": 76, "a*": -1, "b*": 0, "C*": 1}, "sunlight_absorbed_by_an_opaque_piece_percent": 36, "daylight_through_a_10_nm_film_percent": 26, "width_of_hyperbolic_range_eV": 0.0, "absorption_of_a_small_sphere_in_water_um2_per_um3": {"400 to 700 nm": 14, "700 to 1350 nm": 6.4}, "mean_interband_ε2_from_800_to_2500_nm": 22}, "ground_state": {"method": "r²SCAN", "program": "dft", "energy_above_hull_meV_per_atom": 21, "magnetic_order": "ferromagnetic"}, "notes_on_the_results": {"notes": ["The free electrons' plasma energy is 6.99 eV (7.1 across c and 6.8 along c). The mean ε₁ first rises through zero at 1.91 eV, but with an ε₂ of 15 that is too damped to count as a plasmon. The lowest zero that is sharp, or has little loss, is the plasmon at 8.80 eV.", "Up to 8 eV, the mean ε₂ of the transitions between bands has local peaks of 21 at 3.3 eV and 7.6 at 7.4 eV. It is already over 1 at 0.3 eV, the lowest energy that is looked at, so no onset is given. A clear window, in which it stays under 1 just above the plasmon, is looked for only where the plasmon lies under 5 eV.", "The absorption of a small sphere of it in water has no strong, clear peak between 0.5 and 5 eV, but rises to 102 μm² per μm³ by 5 eV. The sphere's plasmon needs ε₁ near −3.5 and a small ε₂.", "From 1.83 eV to 1.93 eV, ε₁ is negative for one polarisation and positive for another. But to count as hyperbolic it has to be larger in size than ε₂ in both, and no such range is 0.05 eV wide. Within that stretch it comes nearest at 1.89 eV, where ε is −0.73 + 14i across c and 0.80 + 16i along c.", "The remaining notes are on the crystal's structure and ground state.", "Another structure of this formula, one from Alexandria in space group I4/mmm, lies 21 meV per atom below the crystal."]}, "run_times": {"this_property": ["r²SCAN single point with independent-particle optics (7 atoms, 1,323 k-points, 130 bands, k·p interpolation between the k-points, spin-polarised): 5.7 min on 4 vCPUs (AMD EPYC)."]}}